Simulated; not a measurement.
{"formula": "CaZrN2", "space_group": "R-3m", "property": "effective masses", "method": {"name": "r²SCAN without spin–orbit coupling or phonons, as the bare bands' conductivity masses, averaged over each edge's carriers at 300 K", "program": "The DFT code and BoltzTraP2 26.3.1", "known_error": "In our tests against HSE06 with spin–orbit coupling, r²SCAN's mean masses were 8% off for the electrons of 12 semiconductors and 13% off for the holes of nine, which were mostly too light."}, "notes": ["A carrier's mass is the harmonic mean over directions.", "The distance to the next band is the least at one k-point, among the states within 0.1 eV of the edge.", "Coordinates of k are in the reciprocal axes of the conventional cell."], "values": {"electron_mass_mₑ": 0.32, "electron_masses_by_direction_mₑ": {"in the ab plane": 0.31, "along c": 0.32}, "electron_density_of_states_mass_mₑ": 0.86, "effective_density_of_conduction_states_at_300_K_per_cm3": 2e+19, "conduction_bottom_at": "zone-boundary point k = (0, 0.5, 1)", "distance_to_the_next_conduction_band_eV": 4.22, "hole_mass_mₑ": 0.52, "hole_masses_by_direction_mₑ": {"in the ab plane": 0.43, "along c": 0.97}, "hole_density_of_states_mass_mₑ": 0.89, "effective_density_of_valence_states_at_300_K_per_cm3": 2.1e+19, "valence_top_at": "Γ", "distance_to_the_next_valence_band_eV": 0.0}, "structure": {"cell": {"a": 3.31, "c": 16.788}, "sites": [["Ca", "3a", 0, 0, 0], ["Zr", "3b", 0, 0, 0.5], ["N", "6c", 0, 0, 0.2383]], "relaxed_in": "r²SCAN", "starting_structure": "a calculated one from the Materials Project"}, "ground_state": {"method": "r²SCAN", "program": "dft", "energy_above_hull_meV_per_atom": 0, "magnetic_order": "none"}, "notes_on_the_results": {"notes": ["Two bands meet at the valence top.", "The remaining notes are on the crystal's structure and ground state.", "At its size, the gap in r²SCAN is typically 20 to 40% too narrow, by our tests, and can be under half the real one."]}, "run_times": {"this_property": ["r²SCAN single point with band energies, 5 runs (4 atoms, 500 k-points): from 6 s (bands at 132 k-points) to 10 s (bands at 320 k-points) on 4 vCPUs (AMD EPYC), summing to 39 s.", "BoltzTraP2, band interpolation and Boltzmann transport (4 atoms, 4 bands, 605 irreducible k-points): 15 s on 4 vCPUs (AMD EPYC).", "Together these used 3.6 vCPU-minutes."]}}